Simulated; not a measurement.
{"formula": "Ba2ZnSi2", "space_group": "C2/m", "property": "electric field gradients and quadrupole couplings", "method": {"name": "r²SCAN", "program": "dft", "known_error": "In our tests on 74 crystals, none a known magnet or with a U, 83 quadrupole couplings lay typically 10% from the measured ones, but small ones can be far off, and in four salts with nearly degenerate d orbitals Fe's Mössbauer splittings were mostly 1.6 to 3 times too large."}, "notes": ["The gradients are for atoms at rest. Vzz is the tensor's principal value of largest size. A coupling is the size of eQVzz/h, for the isotope's tabulated quadrupole moment Q (Stone, IAEA, INDC(NDS)-0833, 2021). A site's number counts its element's sites in the structure's order.", "The gradients are those of the magnetic state, whose order, uneven filling of the orbitals or slight distortion can give a site a gradient or an asymmetry that the structure's symmetry forbids. Where it makes a site's atoms differ, the largest is given. An NQR line leaves out the hyperfine field of that order, which would split it."], "caution": "Some of these results are doubtful; see the notes after them.", "structure": {"cell": {"a": 12.369, "b": 4.504, "c": 11.282, "beta": 115.1}, "sites": [["Ba", "4i", 0.12, 0, 0.4141], ["Ba", "4i", 0.2805, 0, 0.8473], ["Zn", "4i", 0.4551, 0, 0.1871], ["Si", "4i", 0.0307, 0, 0.9124], ["Si", "4i", 0.4155, 0, 0.3922]], "relaxed_in": "r²SCAN", "starting_structure": "a calculated one from the Alexandria database"}, "values": {"sites": {"Ba1": {"Vzz_1e21_V_per_m2": -12.3, "asymmetry": 0.15, "isotope": "137Ba", "quadrupole_coupling_size_MHz": 70.4, "highest_NQR_line_MHz": 35.3}, "Ba2": {"Vzz_1e21_V_per_m2": -6.67, "asymmetry": 0.01, "isotope": "137Ba", "quadrupole_coupling_size_MHz": 38.1, "highest_NQR_line_MHz": 19.0}, "Zn": {"Vzz_1e21_V_per_m2": 8.11, "asymmetry": 0.05, "Vzz_axis": "at 88° to its shortest bond (to Si)", "isotope": "67Zn", "quadrupole_coupling_size_MHz": 23.9, "highest_NQR_line_MHz": 7.17}, "Si1": {"Vzz_1e21_V_per_m2": -1.5, "asymmetry": 0.0}, "Si2": {"Vzz_1e21_V_per_m2": 2.35, "asymmetry": 0.27}}}, "ground_state": {"method": "r²SCAN", "program": "dft", "energy_above_hull_meV_per_atom": 71, "magnetic_order": "ferromagnetic", "kind_of_order_is_decided_in_this_method": false}, "notes_on_the_results": {"notes": ["At Ba1, Ba2, Si1 and Si2, a coarser mesh of k-points may change the gradient by up to a quarter, or by 0.04 × 10²¹ V/m² where it is small.", "The remaining notes are on the crystal's structure and ground state.", "DFT often gives a metal weak moments that the real one lacks, so this one's may not be real."]}, "run_times": {"this_property": ["r²SCAN single point with electric field gradients, 2 runs (10 atoms, spin-polarised): 78 s (675 k-points) and 2.2 min (1,512 k-points) on 16 vCPUs (AMD EPYC)."]}}